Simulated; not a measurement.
{"formula": "YPt4Sn12", "space_group": "Im-3", "property": "orbital make-up of the electronic states", "method": {"name": "r²SCAN, with Löwdin's projections of the states", "program": "our DFT code", "known_error": "In our tests on 61 crystals, our DFT code and VASP agreed within 0.05 eV on a centre and 1 point on a share nine times in ten, but another choice of orbitals often changes a share by 10 to 60% of itself, and typically moves a centre by 0.1 eV, or by 0.3 for an early metal's d and 0.7 for a metal's p."}, "notes": ["Our DFT code projects the states on free atoms' orbitals, made orthogonal by Löwdin's method, and our own script averages over energy, so counts and shares are approximate.", "A shell's centre is the mean energy of the middle 80% of its filled states, over all its element's atoms, and its marks are the means around their 10% and 90% points. Its count includes its share of the bonds, so a formally empty shell has one too.", "Energies are from the Fermi level, and states are counted down to −12 eV, or −17 for Y 4d, Sn 5s and Sn 5p. A shell may have gaps between its marks, so its centre is a mean and needn't be a level. Weight in a distant band can pull a mark far out, and the centre too.", "Densities of states are of both spins, and are converged to about 5%, except beside narrow peaks and in dips. Those at the Fermi level are averaged over about 0.1 eV, so beside a steep edge they take in its tail.", "The rest of the states lies in shells that aren't named, such as most elements' outer s, or in no orbital, as between the atoms. Most metals' empty p shells aren't projected on, so their neighbours' counts and shares take in part of that weight.", "The d shell of Y is wide enough to take in part of the neighbours' states, so its weight in the filled states and at the Fermi level can be too high.", "These states are calculated without spin–orbit coupling, which would split Pt 5d and Sn 5p.", "The remaining notes are on the crystal's structure and ground state.", "r²SCAN puts grey tin, the reference for Sn, about 0.1 eV per atom too far below white tin, the metal (against the real difference in Mehl et al., arXiv:2010.07168). So a metal's formation energy can be about 0.1 eV too high for each Sn atom, as our fit to measured intermetallics also finds, with a wide scatter. That changes its energy above the hull only where elemental Sn is a competing phase."], "values": {"filled_shells": {"Y 4d": {"electrons_per_atom": 2.0, "centre_eV": -2.08, "lower_mark_eV": -6.8, "upper_mark_eV": -0.3}, "Pt 5d": {"electrons_per_atom": 9.0, "centre_eV": -3.75, "lower_mark_eV": -5.4, "upper_mark_eV": -2.1}, "Sn 5s": {"electrons_per_atom": 1.5, "centre_eV": -7.14, "lower_mark_eV": -9.8, "upper_mark_eV": -2.4}, "Sn 5p": {"electrons_per_atom": 2.5, "centre_eV": -3.0, "lower_mark_eV": -7.4, "upper_mark_eV": -0.5}}, "states_at_the_fermi_level_per_eV_per_atom": 0.47, "mean_states_per_eV_per_atom_in_ranges_from_the_fermi_level": {"−1.5 to 0 eV": 0.56, "−0.3 to 0 eV": 0.45, "0 to 0.3 eV": 0.48, "0 to 1.5 eV": 0.34}, "shares_at_the_fermi_level_percent": {"Sn 5p": 72, "Sn 5s": 8, "Y 4d": 7, "Pt 5d": 6, "the rest": 6}, "states_at_the_fermi_level_per_eV_per_atom_of_its_element": {"Y 4d": 0.58, "Pt 5d": 0.12, "Sn 5s": 0.056, "Sn 5p": 0.49}}, "structure": {"cell": {"a": 9.438}, "sites": [["Y", "2a", 0, 0, 0], ["Pt", "8c", 0.25, 0.25, 0.25], ["Sn", "24g", 0, 0.1574, 0.3426]], "relaxed_in": "r²SCAN", "starting_structure": "a calculated one from the Alexandria database"}, "ground_state": {"method": "r²SCAN", "program": "our DFT code", "energy_above_hull_meV_per_atom": 65, "magnetic_order": "none"}, "notes_on_the_results": {"notes": ["Within 1.5 eV of the Fermi level the density of states, per eV and atom and averaged over about 0.1 eV, is highest (0.74) at −1.10 eV. It stays above half of that from −2.43 to +0.42 eV, which reaches beyond those 1.5 eV. Within 1.5 eV of the Fermi level it is lowest (0.024) at +0.85 eV."]}, "run_times": {"this_property": ["Our DFT code, r²SCAN single point with density of states (17 atoms, 6×6×6 k-mesh, 10×10×10 k-mesh for the density of states): 37 s on 16 vCPUs (Intel Xeon)."]}}